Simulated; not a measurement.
{"formula": "LuPd", "space_group": "Pm-3m", "property": "magnetic order and moments", "units": {"net spin moment": "μB per formula unit"}, "notes": ["The measured volume is a single paper's, mostly at room temperature, and other papers' can differ from it by 1 or 2%.", "A ground state's magnetic order is among collinear orders.", "A ground state's net spin moment is of the spins alone.", "A hybrid's magnetic order is among a few collinear orders from r²SCAN's search.", "The starting structure is a measured one from the Crystallography Open Database, with 2 atoms in the primitive cell.", "Each ground state has the lowest of a few collinear magnetic orders, which needn't be the real crystal's.", "A method without structure_from relaxed the crystal itself. Its time sums all of its runs on this crystal, with any search of magnetic orders. A method with structure_from starts from that ground state, whose runs its time leaves out, and so does one with relaxed_again_from, which then relaxes the crystal by its own method. Runs on elements and free atoms, which many crystals share, are mostly left out too. Machines differ, so like runs' times can differ severalfold. K-points are counted before symmetry."], "calculated": {"the local density approximation": [{"method": "LDA", "program": "our DFT code", "values": {"magnetic order": "none", "net spin moment": 0.0}, "volume_above_measured_percent": -6.3, "vCPU_hours": 0.027, "longest_run": "Our DFT code, LDA relaxation (2 atoms, 5,488 k-points, 5 steps): 6 s on 4 vCPUs (AMD EPYC)"}], "GGAs": [{"method": "AM05", "program": "VASP 6.6.1", "values": {"magnetic order": "none", "net spin moment": 0.0}, "volume_above_measured_percent": -2.3}, {"method": "BLYP", "program": "our DFT code", "values": {"magnetic order": "none", "net spin moment": 0.0}, "volume_above_measured_percent": 6.4, "vCPU_hours": 0.026, "longest_run": "Our DFT code, BLYP relaxation (2 atoms, 2,916 k-points, 5 steps): 5 s on 4 vCPUs (AMD EPYC)"}, {"method": "PBE", "program": "VASP 6.6.1", "values": {"magnetic order": "none", "net spin moment": 0.0}, "volume_above_measured_percent": 2.5}, {"method": "PBE", "program": "our DFT code", "values": {"magnetic order": "none", "net spin moment": 0.0}, "volume_above_measured_percent": 2.1, "vCPU_hours": 0.026, "longest_run": "Our DFT code, PBE relaxation (2 atoms, 5,324 k-points, 5 steps): 5 s on 4 vCPUs (AMD EPYC)"}, {"method": "PBEsol", "program": "our DFT code", "values": {"magnetic order": "none", "net spin moment": 0.0}, "volume_above_measured_percent": -2.9, "vCPU_hours": 0.026, "longest_run": "Our DFT code, PBEsol relaxation (2 atoms, 5,488 k-points, 5 steps): 6 s on 4 vCPUs (AMD EPYC)"}, {"method": "PBEsol", "program": "VASP 6.6.1", "values": {"magnetic order": "none", "net spin moment": 0.0}, "volume_above_measured_percent": -2.4}, {"method": "revPBE", "program": "our DFT code", "values": {"magnetic order": "none", "net spin moment": 0.0}, "volume_above_measured_percent": 4.5, "vCPU_hours": 0.027, "longest_run": "Our DFT code, revPBE relaxation (2 atoms, 5,324 k-points, 5 steps): 6 s on 4 vCPUs (AMD EPYC)"}, {"method": "RPBE", "program": "our DFT code", "values": {"magnetic order": "none", "net spin moment": 0.0}, "volume_above_measured_percent": 5.5, "vCPU_hours": 0.024, "longest_run": "Our DFT code, RPBE relaxation (2 atoms, 5,324 k-points, 5 steps): 5 s on 4 vCPUs (AMD EPYC)"}], "GGAs with dispersion forces": [{"method": "BEEF-vdW", "program": "VASP 6.6.1", "values": {"magnetic order": "none", "net spin moment": 0.0}, "volume_above_measured_percent": 4.1}, {"method": "optB86b-vdW", "program": "VASP 6.6.1", "values": {"magnetic order": "none", "net spin moment": 0.0}, "volume_above_measured_percent": -1.1}, {"method": "optB88-vdW", "program": "VASP 6.6.1", "values": {"magnetic order": "none", "net spin moment": 0.0}, "volume_above_measured_percent": 0.6}, {"method": "PBE+D3", "program": "our DFT code", "values": {"magnetic order": "none", "net spin moment": 0.0}, "volume_above_measured_percent": -1.9, "vCPU_hours": 0.027, "longest_run": "Our DFT code, PBE+D3 relaxation (2 atoms, 5,488 k-points, 5 steps): 6 s on 4 vCPUs (AMD EPYC)"}, {"method": "rev-vdW-DF2", "program": "VASP 6.6.1", "values": {"magnetic order": "none", "net spin moment": 0.0}, "volume_above_measured_percent": -0.6}, {"method": "revPBE+D3", "program": "our DFT code", "values": {"magnetic order": "none", "net spin moment": 0.0}, "volume_above_measured_percent": -3.2, "vCPU_hours": 0.029, "longest_run": "Our DFT code, revPBE+D3 relaxation (2 atoms, 5,488 k-points, 5 steps): 6 s on 4 vCPUs (AMD EPYC)"}, {"method": "rVV10", "program": "VASP 6.6.1", "values": {"magnetic order": "none", "net spin moment": 0.0}, "volume_above_measured_percent": 3.3}, {"method": "vdW-DF-cx", "program": "VASP 6.6.1", "values": {"magnetic order": "none", "net spin moment": 0.0}, "volume_above_measured_percent": -2.5}, {"method": "vdW-DF2", "program": "VASP 6.6.1", "values": {"magnetic order": "none", "net spin moment": 0.0}, "volume_above_measured_percent": 9.3}, {"method": "vdW-DF3-opt2", "program": "VASP 6.6.1", "values": {"magnetic order": "none", "net spin moment": 0.0}, "volume_above_measured_percent": -1.0}], "meta-GGAs": [{"method": "LAK", "program": "VASP 6.6.1", "values": {"magnetic order": "none", "net spin moment": 0.0}, "volume_above_measured_percent": 5.0}, {"method": "MS2", "program": "VASP 6.6.1", "values": {"magnetic order": "none", "net spin moment": 0.0}, "volume_above_measured_percent": -1.6}, {"method": "OFR2", "program": "VASP 6.6.1", "values": {"magnetic order": "none", "net spin moment": 0.0}, "volume_above_measured_percent": -2.3}, {"method": "r²SCAN", "program": "our DFT code", "values": {"magnetic order": "none", "net spin moment": 0.0}, "volume_above_measured_percent": -0.5, "vCPU_hours": 0.028, "longest_run": "Our DFT code, r²SCAN relaxation (2 atoms, 5,324 k-points, 5 steps): 7 s on 4 vCPUs (AMD EPYC)"}, {"method": "r²SCAN", "program": "VASP 6.6.1", "values": {"magnetic order": "none", "net spin moment": 0.0}, "volume_above_measured_percent": 0.1}, {"method": "r²SCAN", "program": "ABINIT 10.8.3", "values": {"magnetic order": "none", "net spin moment": 0.0}, "volume_above_measured_percent": 0.5}, {"method": "r²SCAN+D3", "program": "our DFT code", "values": {"magnetic order": "none", "net spin moment": 0.0}, "volume_above_measured_percent": -2.3, "vCPU_hours": 0.031, "longest_run": "Our DFT code, r²SCAN+D3 relaxation (2 atoms, 5,488 k-points, 5 steps): 7 s on 4 vCPUs (AMD EPYC)"}, {"method": "r²SCAN+D4", "program": "our DFT code", "values": {"magnetic order": "none", "net spin moment": 0.0}, "volume_above_measured_percent": -1.2, "vCPU_hours": 0.029, "longest_run": "Our DFT code, r²SCAN+D4 relaxation (2 atoms, 5,324 k-points, 5 steps): 7 s on 4 vCPUs (AMD EPYC)"}, {"method": "r²SCAN+rVV10", "program": "our DFT code", "values": {"magnetic order": "none", "net spin moment": 0.0}, "volume_above_measured_percent": -2.0, "vCPU_hours": 0.032, "longest_run": "Our DFT code, r²SCAN+rVV10 relaxation (2 atoms, 5,488 k-points, 5 steps): 8 s on 4 vCPUs (AMD EPYC)"}, {"method": "SCAN", "program": "VASP 6.6.1", "values": {"magnetic order": "none", "net spin moment": 0.0}, "volume_above_measured_percent": -2.7}], "hybrid functionals": [{"method": "B3LYP", "program": "our DFT code", "values": {"magnetic order": "none", "net spin moment": 0.0}, "volume_above_measured_percent": 5.2, "vCPU_hours": 1.8, "longest_run": "Our DFT code, B3LYP relaxation (2 atoms, 1,024 k-points, 5 steps): 3.2 min on 16 vCPUs (AMD EPYC)"}, {"method": "HSE06", "program": "our DFT code", "values": {"magnetic order": "none", "net spin moment": 0.0}, "volume_above_measured_percent": 1.8, "vCPU_hours": 1.4, "longest_run": "Our DFT code, HSE06 relaxation (2 atoms, 1,024 k-points, 5 steps): 3.0 min on 16 vCPUs (AMD EPYC)"}, {"method": "HSE06", "program": "VASP 6.6.1", "qualified_as": {"magnetic order": "with moments that are too faint to trust"}, "values": {"magnetic order": "ferromagnetic", "net spin moment": 0.26}, "volume_above_measured_percent": 1.8}, {"method": "HSE06+D3", "program": "our DFT code", "values": {"magnetic order": "none", "net spin moment": 0.0}, "volume_above_measured_percent": -3.8, "vCPU_hours": 2.5, "longest_run": "Our DFT code, HSE06+D3 relaxation (2 atoms, 1,024 k-points, 5 steps): 3.8 min on 16 vCPUs (Intel Xeon)"}, {"method": "HSEsol", "program": "our DFT code", "values": {"magnetic order": "none", "net spin moment": 0.0}, "volume_above_measured_percent": -1.6, "vCPU_hours": 1.1, "longest_run": "Our DFT code, HSEsol single point (2 atoms, 1,024 k-points, spin-polarised): 90 s on 16 vCPUs (AMD EPYC)"}, {"method": "PBE0", "program": "our DFT code", "values": {"magnetic order": "none", "net spin moment": 0.0}, "volume_above_measured_percent": 1.7, "vCPU_hours": 1.8, "longest_run": "Our DFT code, PBE0 relaxation (2 atoms, 1,024 k-points, 5 steps): 3.6 min on 16 vCPUs (AMD EPYC)"}, {"method": "r²SCAN0", "program": "our DFT code", "values": {"magnetic order": "none", "net spin moment": 0.0}, "volume_above_measured_percent": 0.2, "vCPU_hours": 1.2, "longest_run": "Our DFT code, r²SCAN0 relaxation (2 atoms, 1,024 k-points, 4 steps): 84 s on 16 vCPUs (AMD EPYC)"}, {"method": "r²SCANh", "program": "our DFT code", "values": {"magnetic order": "none", "net spin moment": 0.0}, "volume_above_measured_percent": -0.2, "vCPU_hours": 1.0, "longest_run": "Our DFT code, r²SCANh single point (2 atoms, 1,024 k-points, spin-polarised): 77 s on 16 vCPUs (AMD EPYC)"}]}, "without_a_value": [{"methods": ["revTPSS in VASP"], "why": "Our set-up doesn't run it."}, {"methods": ["r²SCAN-L in VASP"], "why": "Our set-up doesn't run it."}]}